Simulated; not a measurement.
{"formula": "CaMg(AsO4)F", "space_group": "C2/c", "property": "point defect", "of": {"defect": "Mo on As's site"}, "method": {"name": "HSE06 supercell at one k-point, with the atoms held where r²SCAN left them after a search in PBEsol, and corrected for its size, with a higher spin's energy counted from its closed shell's by a second code", "program": "VASP 6.6.1, with our DFT code for the band gap and the permittivities, our DFT code for the energy of a higher spin against its closed shell, and pydefect 0.10.1 for the correction", "known_error": "Twenty donors' levels were 0.13 eV from measured ones on average, but the eight deeper than 0.1 eV were 0.3 off and the worst 1.2. None of those checks against measurement had a state whose energy was counted from its closed shell's by a second code, as one is here."}, "notes": ["Charges from +1 to −1 were calculated, in a supercell of 80 atoms whose images lie 10.0 Å apart. There, at one mean-value k-point, away from Γ, VASP relaxed ten defect structures with PBEsol, and then, with r²SCAN, the best at each charge that the defect held. A relaxation stops, often at its first step in the second functional, once it is predicted to gain under 4 meV more in the first or 8 meV in the second, and that gain is counted. One that runs out of steps may have up to 50 meV left. The size correction (after Kumagai and Oba) uses a static permittivity of 7.9 to 15.1 by axis.", "Where Mo has a partly filled d or f shell, its levels are less sure, since its structures and spins come from semilocal functionals, and a hybrid too can misplace such a shell.", "The remaining notes are on the crystal's structure and ground state.", "The gap in r²SCAN is typically 20 to 30% too narrow, by our tests."], "caution": "Some of these results are doubtful; see the notes after them.", "structure": {"cell": {"a": 6.698, "b": 8.944, "c": 7.066, "beta": 113.42}, "sites": [["Ca", "4e", 0, 0.3322, 0.25], ["Mg", "4a", 0, 0, 0], ["As", "4e", 0, 0.6787, 0.25], ["O", "8f", 0.1133, 0.2152, 0.6203], ["O", "8f", 0.179, 0.438, 0.9231], ["F", "4e", 0, 0.0818, 0.25]], "relaxed_in": "r²SCAN", "starting_structure": "a calculated one from the Materials Project"}, "values": {"host_band_gap_eV": 6.32, "stable_charges": [1, 0, -1], "transition_levels": [{"charges": "+1/0", "above_valence_band_eV": 4.45, "below_conduction_band_eV": 1.87}, {"charges": "0/-1", "above_valence_band_eV": 5.42, "below_conduction_band_eV": 0.9}]}, "ground_state": {"method": "r²SCAN", "program": "our DFT code", "energy_above_hull_meV_per_atom": 0, "magnetic_order": "none"}, "notes_on_the_results": {"notes": ["VASP then ran HSE06 on three of the defect's structures and on the perfect cell, with the atoms held. Those are the states that were stable in r²SCAN or might become so, with any other spin that lay lowest in PBEsol but that neither of the two could hold, and the hybrid hasn't tested any other charge. The valence-band top is the perfect cell's highest level, moved by r²SCAN's step from its k-point to the true top, and the gap of 6.3 eV is HSE06's by our DFT code.", "As the Fermi level rises through the gap, the defect's charge goes from +1 to 0, then −1. (+1/0) lies 4.45 eV above the valence-band top and 1.87 eV below the conduction-band bottom. (0/−1) lies 5.42 eV above the valence-band top and 0.90 eV below the conduction-band bottom.", "At a charge of +1, it has 4 O at 1.77 Å, where As had 4 O at 1.69 Å. At a charge of 0, with one unpaired electron and 84% of the atoms' spin on one Mo, it has 4 O at 1.84 Å, where As had 4 O at 1.69 Å. At a charge of −1, with two unpaired electrons and 75% of the atoms' spin on one Mo, it has 4 O at 1.89 to 1.92 Å, where As had 4 O at 1.69 Å.", "Where a closed shell's last filled and first empty orbitals lay close in energy and were at least partly localised, our DFT code relaxed it in r²SCAN both without spin and as a triplet. For the charge of −1, where they lay 0.87 eV apart, the triplet was then relaxed in VASP too, and there it lies 0.39 eV lower than the closed shell, and so takes its place. Our DFT code then ran HSE06 on both spins, each held at its own structure in r²SCAN. The higher spin's energy is VASP's for the closed shell plus our DFT code's difference, and its atoms' spins are our DFT code's, by Hirshfeld's partition. In HSE06 the triplet at −1 is 0.50 eV lower than the closed shell, and takes its place. No state with opposed spins and no net moment was sought.", "At a charge of +1, HSE06 leaves a force of 1.0 eV/Å, net of any in the perfect cell, on an atom, so that state might gain up to some tenths of an eV by relaxing.", "Each charge's spin was chosen at a k-point that splits degenerate levels, and in PBEsol unless another came close there or a triplet was run as above, so a higher one may be the true one. Only the nearest neighbours are listed, so longer bonds may be left out.", "In the study in r²SCAN, the last electron at a charge of −1 is bound hardly more deeply, if at all, than one that traps itself in the perfect crystal, which gains 0.97 eV with its self-interaction avoided. So it may belong or pass to the host, and that charge may not be stable. HSE06 often makes so wide a gap too narrow, by a few tenths of an eV or, in the widest, by over 2 eV, so levels may lie further from one edge or both than is given, and one just inside the true gap may be missed.", "The remaining notes are on the crystal's structure and ground state.", "The crystal's relaxation began in space group Cc with 16 atoms in the primitive cell, and ended within 0.03 Å of the higher symmetry of space group C2/c."]}, "run_times": {"this_property": ["Our DFT code, r²SCAN single point (16 atoms, 48 k-points): 9 s on 4 vCPUs (AMD EPYC).", "Our DFT code, HSE06 single point (16 atoms, 30 k-points): 26 s on 16 vCPUs (AMD EPYC).", "Our DFT code, r²SCAN single point with band energies (16 atoms, 120 k-points, bands at 4 k-points): 17 s on 4 vCPUs (AMD EPYC).", "Our DFT code, r²SCAN DFPT Γ-point phonons, permittivity and Born charges with their ground state (16 atoms, 48 k-points, further k-points of its own for the field's response): 34 s on 16 vCPUs (AMD EPYC).", "pydefect, finite-size charge corrections, 14 runs: 2 to 3 s each on 4 vCPUs, summing to 30 s.", "Our DFT code, r²SCAN relaxation of a supercell's atoms, to compare its spins, 2 runs (80 atoms, 1 k-point): 76 s (3 steps) and 5.0 min (spin-polarised, 6 steps) on 4 vCPUs (Intel Xeon).", "Our DFT code, HSE06 single point of a supercell, to compare its spins, 2 runs (80 atoms, 1 k-point): 5.0 min and 8.4 min (spin-polarised) on 4 vCPUs (Intel Xeon).", "Its runs, timed or not, include those on the perfect crystal, and the semilocal search for the defect's structures."]}}